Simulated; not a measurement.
{"formula": "RbVF4", "space_group": "C2/c", "property": "electric field gradients and quadrupole couplings", "method": {"name": "r²SCAN+U (U = 1 eV on V)", "program": "dft", "known_error": "In our tests on 74 crystals, none a known magnet or with a U, 83 quadrupole couplings lay typically 10% from the measured ones, but small ones can be far off, and in four salts with nearly degenerate d orbitals Fe's Mössbauer splittings were mostly 1.6 to 3 times too large."}, "notes": ["The gradients are for atoms at rest. Vzz is the tensor's principal value of largest size. A coupling is the size of eQVzz/h, for the isotope's tabulated quadrupole moment Q (Stone, IAEA, INDC(NDS)-0833, 2021). A site's number counts its element's sites in the structure's order.", "The gradients are those of the magnetic state, whose order, uneven filling of the orbitals or slight distortion can give a site a gradient or an asymmetry that the structure's symmetry forbids. Where it makes a site's atoms differ, the largest is given. An NQR line leaves out the hyperfine field of that order, which would split it.", "The remaining notes are on the crystal's structure and ground state.", "In our tests on five chlorides and bromides, the gap in r²SCAN with a U was up to 1.5 eV too narrow. We have tested no fluoride, whose gap may be several eV too narrow.", "r²SCAN+U can choose the wrong magnetic order, or give one to a crystal that really has none."], "caution": "Some of these results are doubtful; see the notes after them.", "structure": {"cell": {"a": 13.778, "b": 5.371, "c": 5.307, "beta": 111.15}, "sites": [["Rb", "4e", 0, 0.2402, 0.25], ["V", "4c", 0.25, 0.25, 0], ["F", "8f", 0.1043, 0.2937, 0.8442], ["F", "8f", 0.2305, 0.0713, 0.2942]], "relaxed_in": "r²SCAN+U (U = 1 eV on V)", "starting_structure": "a calculated one from the Open Quantum Materials Database"}, "values": {"sites": {"Rb": {"Vzz_1e21_V_per_m2": 0.3, "asymmetry": 0.6, "isotope": "87Rb", "quadrupole_coupling_size_MHz": 0.955, "highest_NQR_line_MHz": 0.506}, "V": {"Vzz_1e21_V_per_m2": -7.12, "asymmetry": 0.87, "Vzz_axis": "towards a neighbouring F", "isotope": "51V", "quadrupole_coupling_size_MHz": 8.95, "highest_NQR_line_MHz": 1.76}, "F1": {"Vzz_1e21_V_per_m2": 4.66, "asymmetry": 0.79}, "F2": {"Vzz_1e21_V_per_m2": 9.27, "asymmetry": 0.31}}}, "ground_state": {"method": "r²SCAN+U", "program": "dft", "energy_above_hull_meV_per_atom": 6, "magnetic_order": "ferromagnetic", "kind_of_order_is_decided_in_this_method": false}, "notes_on_the_results": {"notes": ["By Löwdin's projections, V's d orbitals hold 3.09 electrons, and dxy + dx²−y² − (dxz + dyz)/2 − dz² is −0.71, with z along the axis of Vzz. These counts move charge from anions to cations, so they compare only between sites with like neighbours, and to about 0.03 electron. A positive imbalance makes Vzz more positive, but uneven p orbitals, which aren't counted, often outweigh it.", "Where the asymmetry is near 1, Vzz's sign and axis say little.", "The remaining notes are on the crystal's structure and ground state.", "The crystal lies 6 meV per atom above another structure of this formula, one built by analogy with a form of RbMnF₄, in space group Pbcm.", "The magnetic order is undecided, since the lowest states are too close to rank with confidence.", "The electrons with a U may settle in several states, and this is the lowest that a search found in this cell."]}, "run_times": {"this_property": ["r²SCAN+U single point with electric field gradients (12 atoms, 200 k-points, spin-polarised): 22 s on 16 vCPUs (Intel Xeon).", "r²SCAN+U single point (12 atoms, 200 k-points, spin-polarised): 25 s on 16 vCPUs (Intel Xeon).", "Together these used 13 vCPU-minutes."]}}